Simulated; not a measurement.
{"formula": "Li2B4O7", "space_group": "I4_1cd", "property": "relaxed structure and ground state", "method": {"name": "r²SCAN0", "program": "dft", "in_general": "The crystal is relaxed with density functional theory in a plane-wave PAW code, using r²SCAN0, a hybrid of r²SCAN with a quarter of exact exchange, with spin. DFT starts from a learned potential's guess (PET-MAD or PET-OMat) where that lies near the starting structure, and from the starting structure too where the guess goes far. A few collinear magnetic orders are tried wherever a moment survives, and the relaxation keeps the starting symmetry unless such an order lowers it. All this is at 0 K, for perfectly ordered crystals, without zero-point energy, spin–orbit coupling, a Hubbard U or long-range dispersion forces. Here r²SCAN relaxes each crystal first and searches its magnetic orders. r²SCAN0 then relaxes it again on a coarser k-mesh, and its energy is corrected to the usual mesh by the change that r²SCAN shows between the two. In HSE06, where we tested it, that leaves an error of about 2 meV per atom in an insulator, and up to 20 in a metal. Where both functionals give a crystal no moments and a gap of over 0.15 eV, and r²SCAN shows that the coarser mesh displaces its structure, that is corrected in the same way."}, "structure": {"cell": {"a": 9.395, "c": 10.413}, "sites": [["Li", "16b", 0.1575, 0.1732, 0], ["B", "16b", 0.052, 0.1129, 0.7413], ["B", "16b", 0.0851, 0.3317, 0.6095], ["O", "8a", 0, 0, 0.162], ["O", "16b", 0.058, 0.3442, 0.0892], ["O", "16b", 0.069, 0.1775, 0.3135], ["O", "16b", 0.1357, 0.2193, 0.6755]], "relaxed_in": "r²SCAN0", "starting_structure": "a measured one from the Crystallography Open Database", "before_relaxation": {"space_group": "I4_1cd", "cell": {"a": 9.479, "c": 10.29}, "sites": [["Li", "16b", 0.1497, 0.1651, 0], ["B", "16b", 0.0537, 0.1125, 0.7316], ["B", "16b", 0.0861, 0.3319, 0.5999], ["O", "8a", 0, 0, 0.1492], ["O", "16b", 0.0568, 0.3438, 0.0803], ["O", "16b", 0.0671, 0.1776, 0.3054], ["O", "16b", 0.1372, 0.2183, 0.6645]]}}, "values": {"volume_Å3_per_atom": 8.84, "density_g_per_cm3": 2.44, "formation_energy_eV_per_atom": -2.643, "band_gap_eV": 8.92, "least_direct_gap_eV": 8.99, "magnetic_order": "none"}, "measured": ["Measured at an unlisted temperature: a = 9.479 Å and c = 10.290 Å (Muradyan et al., Kristallografiya 34, 1400, 1989; COD 1511473). The relaxed volume is 0.6% smaller. In the measured cell, the relaxed fractional coordinates put every atom within 0.14 Å of its measured place."], "notes_on_the_results": {"notes": ["Relaxed Li₂B₄O₇: space group I4_1cd, 52 atoms in the primitive cell, 8.84 Å³ per atom, 2.44 g/cm³", "Neighbours: Li has 7 O (4 at 1.95 to 2.08 and 3 at 2.77 to 2.88 Å) [1 more O at 3.22 Å]. B1 has 4 O at 1.43 to 1.50 Å. B2 has 3 O (1 at 1.35, 1 at 1.36 and 1 at 1.37 Å). O1 has 2 B at 1.43 Å (109° apart) and 2 Li at 2.77 Å. O2 has 2 B at 1.37 and 1.50 Å (120° apart) and 2 Li at 1.99 and 2.08 Å. O3 and O4 have 2 B at 1.35 to 1.49 Å (116 to 126° apart) and 1 Li at 1.95 to 2.04 Å. The shortest Li–B distance is 2.62 Å and Li–Li 3.05 Å.", "Formation energy: −2.643 eV per atom, from bcc Li (space group Im-3m), α-rhombohedral B (space group R-3m) and O₂ molecules.", "Magnetism: no moments.", "r²SCAN had relaxed the crystal to 8.98 Å³ per atom.", "Band gap (r²SCAN0): 8.92 eV, indirect, from the zone-boundary point k = (0, 0, 1) to Γ. The least direct gap is 8.99 eV, at Γ. On this structure r²SCAN's gap is 6.63 eV, and its least direct gap is 6.70 eV. Here k is in the reciprocal axes of the conventional cell."]}, "run_times": {"this_calculation": ["The learned potential PET-MAD, first guess at the structure, which DFT may not use (52 atoms): 11 s on 4 vCPUs (Intel Xeon).", "r²SCAN single point, 2 runs (52 atoms): 9 s (5×5×5 k-mesh) and 20 s (3×3×3 k-mesh, spin-polarised) on 16 vCPUs (AMD EPYC).", "r²SCAN single point, 2 runs (52 atoms): 9 s (2×2×2 k-mesh) and 33 s (5×5×5 k-mesh) on 4 vCPUs (Intel Xeon).", "r²SCAN relaxation (52 atoms, 3×3×3 k-mesh, 5 steps): 90 s on 4 vCPUs (Intel Xeon 6975P-C).", "r²SCAN0 relaxation (52 atoms, 2×2×2 k-mesh, 5 steps): 3.6 min on 16 vCPUs (Intel Xeon).", "r²SCAN single point with band energies, 2 runs (52 atoms, 3×3×3 k-mesh): 18 s (bands at 12 k-points) and 24 s (bands at 37 k-points) on 16 vCPUs.", "r²SCAN0 single point (52 atoms, 16 k-points): 45 s on 16 vCPUs (AMD EPYC).", "Together these used 98 vCPU-minutes."]}}